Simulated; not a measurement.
{"formula": "LiZnAs", "space_group": "F-43m", "property": "lattice thermal conductivity", "of": {"temperature_K": 300}, "method": {"name": "the phonons' Boltzmann equation with three-phonon, four-phonon and isotope scattering, and wave-like tunnelling between branches, on forces from r²SCAN", "program": "The DFT code, phono3py 4.13 and FourPhonon 1.3, with our own scripts for the force constants", "known_error": "In our test of r²SCAN near 300 K on 44 crystals that are bonded in three dimensions, it lay typically 13% above single crystals' measured values and 50% above polycrystals', and one in ten was off by a factor of 2."}, "notes": ["The crystal is taken as perfectly ordered, and any mixing of its elements on one kind of site, as in a solid solution, would usually lower the conductivity, and greatly if their masses differ widely.", "The conductivity is a mean over directions, for the perfect lattice as it is at 0 K, whether or not that survives to this temperature.", "The force constants were fitted to the forces in 78 randomly displaced supercells, with Born charges found by perturbation theory with r²SCAN.", "The strongest bonds set the cubic forces' share, which says little of a loosely held atom.", "The carriers' medians are weighted by the heat that each mode carries, and that of the free path needn't be the product of the other two. These medians follow whichever modes still carry the heat, so more scattering can raise them.", "Branches are counted from the lowest at each wavevector.", "The phonons' mesh has 4,913 wavevectors, and a listed mode's share of the heat is that of all its equivalent wavevectors together. The modes nearest Γ also stand for the longer waves that the mesh misses, so their shares, and those of the lowest frequencies, depend on the mesh.", "Tunnelling between branches is in the conductivity, and is left out of the shares of the heat and of the medians.", "The grains' walls are taken to scatter every phonon.", "Wavevectors q are in the reciprocal axes of the conventional cell.", "The remaining notes are on the crystal's structure and ground state.", "The gap in r²SCAN is typically 20 to 30% too narrow, by our tests."], "caution": "The crystal's structure or ground state is in some doubt; see the notes after the results.", "structure": {"cell": {"a": 5.905}, "sites": [["Li", "4a", 0, 0, 0], ["Zn", "4b", 0.5, 0.5, 0.5], ["As", "4c", 0.25, 0.25, 0.25]], "relaxed_in": "r²SCAN", "starting_structure": "a calculated one from the Materials Project"}, "values": {"conductivity_W_per_m_K": 6.7, "isotopically_pure_conductivity_W_per_m_K": 6.9, "conductivity_in_100_nm_grains_W_per_m_K": 4.5, "frequency_below_which_heat_is_carried_in_100_nm_grains_cm-1": {"50%": 80, "90%": 127}, "percent_of_heat_by_the_lowest_three_branches_in_100_nm_grains": 96, "lattice_thermal_diffusivity_mm2_per_s": 3.0, "isochoric_heat_capacity_MJ_per_m3_K": 2.19, "heat_carriers": {"median_free_path_nm": 25, "median_speed_km_per_s": 2.5, "median_lifetime_ps": 9.4, "percent_of_heat_capacity_that_carries_half_the_heat": 1.8}, "frequency_below_which_heat_is_carried_cm-1": {"50%": 69, "90%": 122}, "percent_of_heat_by_frequency_cm-1": {"0 to 20": 6, "20 to 40": 18, "40 to 60": 20, "60 to 80": 18, "80 to 100": 18, "100 to 120": 10, "120 to 140": 7, "over 140": 3}, "percent_of_heat_by_branch": {"1": 30, "2": 30, "3": 37, "4": 1, "5": 1, "6": 0, "7 to 9": 0}, "modes_that_carry_the_most_heat": [{"branch": 3, "at": "q = (2/17, 0, 0)", "equivalent_wavevectors": 6, "frequency_cm-1": 32, "speed_km_per_s": 4.8, "lifetime_ps": 120, "percent_of_heat": 6.5}, {"branch": 3, "at": "q = (1/17, 1/17, 1/17)", "equivalent_wavevectors": 8, "frequency_cm-1": 30, "speed_km_per_s": 5.1, "lifetime_ps": 33, "percent_of_heat": 3.1}, {"branch": 1, "at": "q = (3/17, 3/17, 1/17)", "equivalent_wavevectors": 24, "frequency_cm-1": 40, "speed_km_per_s": 2.5, "lifetime_ps": 72, "percent_of_heat": 3.0}, {"branch": 1, "at": "q = (1/17, 1/17, 1/17)", "equivalent_wavevectors": 8, "frequency_cm-1": 17, "speed_km_per_s": 2.9, "lifetime_ps": 94, "percent_of_heat": 2.8}, {"branch": 2, "at": "q = (1/17, 1/17, 1/17)", "equivalent_wavevectors": 8, "frequency_cm-1": 17, "speed_km_per_s": 2.9, "lifetime_ps": 94, "percent_of_heat": 2.8}, {"branch": 1, "at": "q = (2/17, 2/17, 0)", "equivalent_wavevectors": 12, "frequency_cm-1": 27, "speed_km_per_s": 2.7, "lifetime_ps": 79, "percent_of_heat": 2.5}, {"branch": 1, "at": "q = (3/17, 1/17, 1/17)", "equivalent_wavevectors": 24, "frequency_cm-1": 33, "speed_km_per_s": 3.0, "lifetime_ps": 28, "percent_of_heat": 1.9}, {"branch": 3, "at": "q = (3/17, 1/17, 1/17)", "equivalent_wavevectors": 24, "frequency_cm-1": 54, "speed_km_per_s": 4.7, "lifetime_ps": 11, "percent_of_heat": 1.9}], "heat_capacity_weighted_anharmonic_linewidth_percent_of_frequency": 1.5, "cubic_forces_at_classical_thermal_displacements_percent_of_harmonic": 24, "four_phonon_percent_of_heat_carrying_phonons_scattering": 9, "tunnelling_percent_of_conductivity": 1}, "ground_state": {"method": "r²SCAN", "program": "dft", "energy_above_hull_meV_per_atom": 0, "magnetic_order": "none"}, "notes_on_the_results": {"notes": ["The conductivity would be 11% higher without four-phonon scattering, and 4% lower in the relaxation-time approximation.", "Our own correction for the longest sound waves, which phono3py's mesh samples poorly, gives 8% of the conductivity.", "By the fitted force constants, the lowest optical mode at Γ is 180 cm⁻¹, with 55% of its kinetic energy on Zn and 44% on As; and the lowest mode of the waves that double the cell, at L, is 73 cm⁻¹, moving the atoms mostly across the wavevector, with 49% of its kinetic energy on Zn and 47% on As. A mode can be low because its atoms are heavy, so these shares needn't show which atom is held most loosely.", "A separate calculation of its harmonic spectrum, by frozen waves, found no imaginary mode at its own wavevectors.", "The remaining notes are on the crystal's structure and ground state.", "Learned potentials relaxed some other structures of this formula and put them higher, and DFT didn't calculate them, so one may still be lower."]}, "run_times": {"this_property": ["Drawing of randomly displaced supercells: 1 s on 4 vCPUs (AMD EPYC).", "r²SCAN single point, 78 runs: from 11 s (18 atoms, 18 k-points) to 27 s (30 atoms, 16 k-points) on 4 vCPUs (AMD EPYC), summing to 24 min.", "r²SCAN single point, 4 runs (30 atoms): from 20 s (48 k-points) to 22 s (36 k-points) on 16 vCPUs (AMD EPYC), summing to 83 s.", "r²SCAN DFPT permittivity and Born charges with their ground state (3 atoms, 432 k-points, 12×12×12 k-mesh for the density and further k-points of its own for the field's response): 16 s on 4 vCPUs (AMD EPYC).", "phono3py and FourPhonon, phonon Boltzmann transport with three-phonon scattering and randomly sampled four-phonon processes, after a fit of force constants to given forces (3 atoms, 4,913 three-phonon q-points): 2.2 min on 16 vCPUs (AMD EPYC).", "Together these used 2.6 vCPU-hours."]}}